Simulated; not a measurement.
{"material": "amorphous Si₄₁Y₃₇Sc₁₅Al₇ oxide", "family": "silicate, aluminate and oxynitride glasses", "design": {"Al": 7, "Mg": 0, "Sr": 0, "La": 0, "Y": 37, "Sc": 15, "Ta": 0, "Ti": 0, "nitrogen": 0}, "nominal_atomic_percent": {"Si": 15.16, "Y": 13.68, "Sc": 5.54, "Al": 2.59, "O": 63.03}, "method": "A learned potential (a NEP fitted to r²SCAN) cooled 16 melts of about 400 atoms from 3714 K at 7 K/ps in LAMMPS. Anions were kept from pairing in the melts, and any percentage of N in the name is of the anions. The densities and neighbours are the potential's, at 300 K, over the 16 that stayed amorphous. The mean coordination counts the anions around a cation, which lie within 2.4 Å of Al, 2.75 Å of Sc, 2.1 Å of Si and 3 Å of Y. The neighbours are counted in the same way. The rest are means over small cells, which the potential quenched faster. r²SCAN in the DFT code relaxed the atoms without spin, in a cell whose volume the potential had set, and HSE06 was run on the result. A gap lies between a cell's highest filled and lowest empty levels at Γ, so tail and defect states count. The formation energy is from the elements' crystals and O₂ and N₂ molecules, with no correction. The quench is many orders of magnitude faster than any real melt's, and the glass has no hydrogen or pores, so a deposited film may be denser or lighter. This composition may crystallise or unmix when it is really melted.", "check_against_measurements": {"summary": "This method's density was compared with 56 measurements on bulk silicate, aluminate and oxynitride glasses, of which 23 were new after the potential's last refit. It was 4% low on average and 11% low at worst, in the only glass with Ta, and a change between two glasses was off by 3.7% (root mean square). Only one glass had Ti, and every one with nitrogen also had Mg, Sr, Sc, Y or La. The number density is the same quantity over the known mean mass, so it has the same errors. No deposited film was compared, and nor was any gap, formation energy or coordination number.", "properties": {"density": {"bar": "met", "least_change_taken_as_resolved": "8%"}, "number density": {"bar": "met", "least_change_taken_as_resolved": "8%"}}}, "density_g_per_cm3": {"mean": 3.74, "standard_error": 0.011}, "atoms_per_nm3": {"mean": 75.866, "standard_error": 0.214}, "mean_coordination": {"mean": 5.288, "standard_error": 0.01}, "formation_energy_ev_per_atom": {"mean": -3.381, "standard_error": 0.007}, "r2scan_gap_ev": {"mean": 4.487, "standard_error": 0.059}, "hse06_gap_ev": {"mean": 5.667, "standard_error": 0.098}, "each_glass_density_g_per_cm3": [3.785, 3.704, 3.724, 3.732, 3.831, 3.76, 3.646, 3.737, 3.705, 3.788, 3.745, 3.727, 3.72, 3.752, 3.774, 3.705], "neighbours": {"Al": {"O": {"number": 4.325, "distance_angstrom": 1.806}}, "Sc": {"O": {"number": 5.78, "distance_angstrom": 2.157}}, "Si": {"O": {"number": 4.008, "distance_angstrom": 1.637}}, "Y": {"O": {"number": 6.693, "distance_angstrom": 2.373}}}, "small_cells": {"asked": 6, "relaxed": 6, "with_hse06": 6, "whose_relaxation_ended_early": 0, "with_crystalline_order": 0}, "run_times": ["a learned potential's quench at 7 K/ps in LAMMPS, 4 melts to a run, 4 runs (398 to 403 atoms): 3,812 to 3,840 s each on 4 vCPUs (AMD EPYC).", "a learned potential's quench of 6 small cells in LAMMPS (81 atoms): 192 s on 4 vCPUs (AMD EPYC).", "r²SCAN relaxation, 6 runs (79 to 81 atoms): 36 to 88 s each on 16 vCPUs (Intel Xeon).", "r²SCAN single point, 6 runs (79 to 81 atoms): 6 to 10 s each on 16 vCPUs (Intel Xeon).", "HSE06 single point, 6 runs (79 to 81 atoms): 19 to 45 s each on 16 vCPUs (Intel Xeon)."]}